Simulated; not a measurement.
{"formula": "Mn7Pd9", "space_group": "I4/mmm", "property": "dilute substitutional solute", "of": {"solute": "Al"}, "method": {"name": "r²SCAN supercell, relaxed in a fixed cell and corrected for its strain", "program": "dft", "known_error": "In pure non-magnetic metals, plain r²SCAN missed 22 measured heats of solution by 0.13 eV on average and up to 0.5, 32 changes of volume by 0.6 Å³ and up to 3.8, with transition metals' the worst, and 18 bindings with a vacancy by 0.07 eV and up to 0.2, and all three heats at saturation were 0.3 to 0.7 eV too high; no compound was checked; no magnet was checked in this functional."}, "notes": ["An element's sites are numbered in the order in which the structure lists them.", "The remaining notes are on the crystal's structure and ground state.", "r²SCAN can give a metal moments that are too large, or that the real one lacks, and can choose the wrong order.", "r²SCAN's large moments on Mn made several metals' volumes over 5% too large in our tests."], "values": {"replaces": "Mn", "site": ["Mn", "2a", 0, 0, 0], "heat_of_solution_from_its_element_eV": -1.99, "chemical_potential_of_the_replaced_atom_for_that_heat_from_its_element_eV": -0.88, "heat_of_solution_at_saturation_eV": -0.01, "change_of_volume_Å3_per_solute_atom": -1.7}, "structure": {"cell": {"a": 8.037, "c": 7.321}, "sites": [["Mn", "2a", 0, 0, 0], ["Mn", "4c", 0, 0.5, 0], ["Mn", "8h", 0.2589, 0.2589, 0], ["Pd", "2b", 0, 0, 0.5], ["Pd", "16n", 0, 0.2518, 0.2399]], "relaxed_in": "r²SCAN", "starting_structure": "a calculated one from the Materials Cloud three-dimensional crystals database, as copied in the data set Massive Atomic Diversity"}, "ground_state": {"method": "r²SCAN", "program": "dft", "energy_above_hull_meV_per_atom": 0, "magnetic_order": "ferrimagnetic"}, "notes_on_the_results": {"notes": ["One atom of Al took the place of one of Mn or Pd in a ferrimagnetic supercell of 64 atoms that repeats every 10.9 Å, and the atoms were relaxed in the fixed cell. Each of five unlike sites was calculated.", "Its heat of solution on Mn1 is −1.99 eV, counted from fcc Al (space group Fm-3m), so dissolving it gives off heat. That is for the growth of the host that favours the solute most, with a chemical potential, counted from the element at 0 K, of −0.88 eV for Mn, in equilibrium with solid MnPd₂ from the Materials Project. The heat would be −1.82 eV on Mn2, −1.77 eV on Mn3, −1.69 eV on Pd1 and −0.44 eV on Pd2, in the growth that favours each. So those differences needn't be site preferences. The Al prefers the site of Mn1 to that of Pd1 by 0.42 eV where the host is grown poorest in Mn, and the site of Mn1 to that of Pd1 by 0.16 eV where it is poorest in Pd. At saturation the heat on Mn1 is −0.01 eV, with chemical potentials, counted from the elements at 0 K, of −1.84 eV for Al and −0.74 eV for Mn, in equilibrium with solid MnPd from the Materials Project and solid Mn₂Pd₅Al from Alexandria. That heat depends on how stable solid Mn₂Pd₅Al really is, for which only a predicted structure was used. With little or no cost even then, it may dissolve far beyond the dilute limit, or form a compound that isn't listed.", "With the Al on Mn1, relaxing moves the nearest atoms: 8 Pd by 0.06 Å inwards; 4 Mn by 0.06 Å outwards. The Al stays on the site, and as nearest neighbours has 8 Pd at 2.62 Å and 4 Mn at 3.00 Å. By the cell's stress and the host's bulk modulus, each atom of Al would shrink the crystal by 1.7 Å³, or 12% of a mean atom's volume. The Al has next to no moment. It changes the crystal's net moment by +5.05 μB.", "On Mn2 the Al would change the volume by −1.5 Å³, and has 8 Pd at 2.60 to 2.72 Å and 4 Mn at 2.90 Å. On Mn3 it would change the volume by −1.6 Å³, and has 9 Pd at 2.66 to 2.70 Å and 3 Mn at 2.90 to 3.06 Å. On Pd1 it would change the volume by −2.9 Å³, and has 8 Pd at 2.68 Å and 4 Mn at 2.89 Å. On Pd2 it would change the volume by −0.9 Å³, and has 5 Pd at 2.56 to 2.74 Å and 7 Mn at 2.75 to 2.84 Å.", "No site between the atoms was calculated. Each cell was relaxed again after the Al had been pushed 0.3 Å off its place, so that no symmetry could hold it. That gained no more than 0.02 eV. A lower form may still have been missed. Zero-point motion and the entropy of vibrations are left out."]}, "run_times": {"this_property": ["Choice of a supercell: 1 s on 16 vCPUs (AMD EPYC).", "r²SCAN single point (16 atoms, 576 k-points, spin-polarised): 16 s on 16 vCPUs (AMD EPYC).", "r²SCAN single point, 7 runs (spin-polarised): from 26 s (16 atoms, 576 k-points) to 6.7 min (64 atoms, 144 k-points) on 16 vCPUs (AMD EPYC), summing to 20 min.", "r²SCAN relaxation in a fixed cell, 15 runs (64 atoms, 16 k-points, spin-polarised): from 43 s (4 steps) to 3.0 min (5 steps) on 16 vCPUs (AMD EPYC), summing to 24 min.", "Together these used 12 vCPU-hours.", "Its runs, timed or not, include those on the perfect crystal, but not any shared ones behind its elements' energies and its competing phases."]}}